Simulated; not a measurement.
{"fragment": "CH3CHI", "formula": "C2H4I", "covered_by": "(Cp)*, 3 in the cell, or 1.9 a nm²", "abbreviations": {"Cp": "cyclopentadienyl, C5H5"}, "face": "Ru(0001)", "about": "Part of a network of reactions for the thermal atomic layer deposition of Ru on itself. The slab was cut from the crystal at rev-vdW-DF2's lattice (a = 2.711, c = 4.276 Å), and is 6.4 Å thick, with its lowest 50% of atoms held. In rev-vdW-DF2's tests of this slab with Cl, CO and an adatom, a finer k-mesh than the energies' moved an energy of adsorption by up to 0.01 eV (0.5%), a wider cell (where the site was the same) by 0.01 eV (0.6%), and more held layers by 0.07 eV (3.3%), where the percentages are of those energies' mean size.", "method": "Plane-wave PAW DFT in our DFT code. rev-vdW-DF2 made the structures and vibrations, from starts that learned potentials proposed, and r²SCAN+rVV10, optB88-vdW and RPBE are single points on those structures. optB88-vdW is close kin to rev-vdW-DF2, so their agreement shows little. RPBE has no dispersion, so it binds large fragments too weakly, to the slab and to each other. A star marks what is adsorbed. Energies are electronic, with no zero-point energy unless they say so. PET-MAD ran with D3 dispersion. The slab is Ru100, with its lowest 50 atoms held, in a cell of 1.59 nm² by 25 Å, with a dipole correction. Its k-mesh is 2×2 shifted for structures and 3×3 shifted for energies, which are extrapolated from a Gaussian smearing of 0.2 eV. Each energy had a search for lower electronic states. rev-vdW-DF2's also tested for a magnet, and the other methods have spin only where it found one. In a bond or a structure the slab's atoms are marked (s) and the layer's (l), and z is from the slab's highest atom under the layer alone. Atoms count as bonded within 1.22 times the sum of their covalent radii plus 0.1 Å, and hollows of different stacking aren't told apart. Wavenumbers are with the slab held still, so by the reduced mass the stretch of a bond to one of its atoms is too low, by up to about half where that atom is much the lighter. The layer is held still too, so the stretch of a heavy atom's bond to one of its light atoms can be several times too low. The layer's copies are spectators, and whatever the equation names is added to them. Every structure has that same count, which stay whole on the slab but are arranged anew, and its energy is taken against the layer alone, as its own search arranged it, which needn't be the lowest way. What is added can squeeze the spectators into the rest of a small cell, which can cost more than on a wide face at this coverage. Only a metal atom that is added, bare or in a complex, may bond to spectators, and not if one of its ligands is their like. Any other bond to one counts as another species, and so as another step. Whether such a layer would form, or last at a process's temperature, isn't tested here.", "the_layer_alone_in_rev-vdW-DF2": {"copies_by_their_bonds": {"C to 1 Ru (×5)": 3}}, "known_errors": ["Against 9 binding energies of H, O and small molecules on Ru, Rh and Ir, derived from measurements, the mean absolute error was 0.33 eV (29% of the mean size) in rev-vdW-DF2, 0.49 (43%) in r²SCAN+rVV10, 0.33 (29%) in optB88-vdW and 0.29 (25%) in RPBE. In rev-vdW-DF2, all of them were too strong. RPBE's error is mostly that of NH₃ and two alkanes, which it binds too weakly or not at all. In rev-vdW-DF2, 7 differences between them of over 0.2 eV (0.61 on average) were 25% off, and 100% had the right sign. So rev-vdW-DF2 missed our pass mark (0.2 eV and 25%, with differences under 50% off and 85% right in sign). Trends between faces are barely tested. No measured case had a halogen, a precursor or a large ligand, or was on Mo or a compound.", "That check is of clean faces. Among spectators only two values were checked, water's binding among O on Ru and CO's barrier to burning among O on Rh (with 0.44 of a layer, against the measured 0.5), and the mean absolute error was 0.18 eV (20% of the mean size) in rev-vdW-DF2, 0.33 (37%) in r²SCAN+rVV10, 0.18 (21%) in optB88-vdW and 0.27 (30%) in RPBE. These are too few for a pass.", "A lower arrangement may exist. A fragment that is no step's reactant has seldom had such a start.", "Of 161 random states and tops on covered faces, a search twice as long from another seed found one lower by over 0.1 eV for 29 (18%), by 1.12 eV at most, and only a higher one for 25. It found one for 1 of the 2 that had none.", "In 14 random cases with no spin in the narrower cells, VASP's r²SCAN+rVV10 gave the saddles' heights over their two ends within 0.008 eV of this program's on average (1.0% of their mean size), and 0.04 eV at worst."], "search": "The learned potential PET-MAD relaxed 73 starts, and then 32 changes to the lowest. Some were set aside, as it broke up (36 starts); it bonded to a spectator (1 start). Another learned potential relaxed the lowest again. DFT relaxed 4 of the proposed structures.", "reaction": "2 CH4(g) + HI(g) → CH3CHI* + 2.5 H2(g)", "its_energy_eV": {"covered": {"rev-vdW-DF2": 2.01, "r²SCAN+rVV10": 2.09, "optB88-vdW": 2.0, "RPBE": 3.49, "range": "1.49 eV, 62% of their mean size (0.09 eV without RPBE)", "signs": "agree"}, "clean": {"rev-vdW-DF2": 1.88, "r²SCAN+rVV10": 1.93, "optB88-vdW": 2.0, "RPBE": 3.33}}, "rise_from_the_clean_face_eV": {"rev-vdW-DF2": 0.13, "r²SCAN+rVV10": 0.16, "optB88-vdW": -0.01, "RPBE": 0.16, "range": "0.17 eV, 148% of their mean size (0.17 eV without RPBE)", "signs": "too near zero to tell"}, "in_rev-vdW-DF2": {"bonded": "H to 1 Ru; I to 3 Ru", "bonded_on_the_clean_face": "C to 1 Ru; H to 1 Ru (×2); I to 3 Ru", "bonds_to_the_slab_Å": {"H2–Ru(s)": [1.97], "I7–Ru(s)": [2.73, 2.83, 3.08]}, "own_bonds_Å": {"C1–H2": 1.22, "C1–H3": 1.1, "C1–H4": 1.1, "C1–C5": 1.44, "C5–H6": 1.1, "C5–I7": 2.15}, "bader_charge_e": -0.12, "bader_charges_e": {"C1": -0.01, "H2": -0.04, "H3": 0.02, "H4": 0.02, "C5": -0.32, "H6": 0.03, "I7": 0.17}, "work_function_eV": {"the_layer_alone": 3.97, "with_it": 4.0}, "wavenumbers_cm-1": "49 53 84 101 158 183 276 387 449 578 859 930 1054 1143 1171 1283 1389 1752 2902 2970 3030", "to_the_nearest_spectators_Å": ["I7–H(l) 3.33", "I7–H(l) 3.51", "I7–H(l) 4.49"], "structure_Å": "C1 0.00 0.00 2.95; H2 -0.07 0.55 1.86; H3 0.71 0.64 3.50; H4 0.48 -0.95 2.66; C5 -1.28 -0.12 3.59; H6 -1.74 0.75 4.05; I7 -2.73 -1.07 2.32; Ru(s) -0.29 0.45 -0.10; Ru(s) -1.69 -1.92 -0.05; Ru(s) -3.06 0.43 -0.07; Ru(s) -4.43 -1.93 -0.11; H(l) -2.75 2.26 2.53; H(l) -6.22 -0.78 2.51; H(l) -4.23 -5.30 2.52"}, "notes": ["Some of the clean face's values are from a cell of another width."], "doubts": ["Some of these results are doubtful; see the notes after them."], "notes_on_the_results": {"doubts": ["In rev-vdW-DF2 1 of 4 starts of CH3CHI* didn't stay as they were. The lowest of those became CH3CH* + I*, 2.23 eV below the given state, which may be short-lived.", "In rev-vdW-DF2 1 of 3 starts of CH3CHI* on the clean face didn't stay as they were. The lowest of those became CH3CH* + I*, 3.35 eV below the given state, which may be short-lived."]}, "run_times": ["a search for a fragment's layers with the learned potential PET-MAD (180 atoms): 3,117 s on 16 vCPUs (AMD EPYC).", "anneals by molecular dynamics, and relaxations with a learned potential, and not DFT (130 atoms): 112 s on one shared H100.", "relaxations with a learned potential, and not DFT, 2 runs (130 to 137 atoms): 1 to 3 s each on one shared H100.", "rev-vdW-DF2 relaxation of a slab in our DFT code, 8 runs (130 to 137 atoms): 290 to 3,117 s each on 16 vCPUs (AMD EPYC, Intel Xeon).", "rev-vdW-DF2 single point on a slab in our DFT code, with a search for lower electronic states, 3 runs (130 to 137 atoms): 96 to 1,445 s each on 16 vCPUs (AMD EPYC, Intel Xeon).", "a search for a fragment's poses with the learned potential PET-MAD (107 atoms): 808 s on 16 vCPUs (AMD EPYC).", "a search for a fragment's poses among spectators with the learned potential PET-MAD (137 atoms): 560 s on 16 vCPUs (AMD EPYC).", "r²SCAN+rVV10 single point on a slab in our DFT code, with a search for lower electronic states, 2 runs (130 to 137 atoms): 556 to 586 s each on 16 vCPUs (AMD EPYC, Intel Xeon).", "optB88-vdW single point on a slab in our DFT code, with a search for lower electronic states, 2 runs (130 to 137 atoms): 99 to 152 s each on 16 vCPUs (AMD EPYC, Intel Xeon).", "RPBE single point on a slab in our DFT code, with a search for lower electronic states, 2 runs (130 to 137 atoms): 92 to 127 s each on 16 vCPUs (AMD EPYC, Intel Xeon).", "rev-vdW-DF2 force constants of an adsorbate by finite differences in our DFT code, 2 runs (137 atoms): 579 to 953 s each on 16 vCPUs (AMD EPYC)."]}